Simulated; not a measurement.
{"formula": "SrCdOS", "space_group": "P6_3mc", "property": "phonon spectrum", "method": {"name": "harmonic phonons by finite displacements in r²SCAN", "program": "The DFT code for the forces and phonopy 4.13 for the interpolation, with our own scripts for the force constants and sums", "known_error": "In our tests of r²SCAN on insulators without moments, the highest optical frequency at Γ, without any longitudinal shift, was typically 1.3% from the measured one (91 crystals) and the entropy at 298 K 1.2% (62), with nine in ten within about 6 and 4%, but one soft polar mode was 30% too low."}, "notes": ["The force constants are from frozen waves at 4 distinct wavevectors, on a superlattice that is at least 8 Å across.", "The LO–TO splitting is from Born charges and ε∞ found by perturbation theory with r²SCAN.", "On a superlattice under 10 Å across the displacements may be off by 5% or more, since it has few of the long waves on which they rest.", "The sums over the modes are given whether or not the crystal survives to each temperature, and leave out anharmonicity and thermal expansion.", "An instability between the calculated wavevectors could be missed, as could a weak one to a uniform strain.", "The Debye temperature is that of a Debye spectrum with the same mean frequency, and can lie far from the usual one, which rests on the sound waves.", "The dispersion's lines are in the reciprocal axes of the conventional cell, and run from Γ up to the wave that doubles the primitive cell. A point with * is interpolated, which is least sure for the lowest branches, and can make a real mode imaginary. At ζ = 0 the longitudinal modes have their shift for that direction. On a superlattice under 10 Å across, a low mode with * can be off by half or more, as one was in our test of HfVGe.", "The remaining notes are on the crystal's structure and ground state.", "The gap of an oxide of Zn, Cd, In or tetravalent Sn in r²SCAN is often half the real one."], "structure": {"cell": {"a": 4.03, "c": 12.288}, "sites": [["Sr", "2b", "1/3", "2/3", 0], ["Cd", "2a", 0, 0, 0.2336], ["O", "2a", 0, 0, 0.0612], ["S", "2b", "1/3", "2/3", 0.3217]], "relaxed_in": "r²SCAN", "starting_structure": "a calculated one from the Open Quantum Materials Database"}, "values": {"has_imaginary_modes": false, "highest_frequency_cm-1": 540, "optical_frequencies_at_gamma_cm-1": [51, 51, 63, 63, 77, 77, 93, 131, 147, 214, 214, 214, 216, 216, 252, 300, 300, 300, 300, 474, 540], "frequencies_at_zone_boundary_cm-1": {"A": [31, 31, 31, 31, 56, 56, 72, 72, 72, 72, 155, 155, 215, 215, 215, 215, 250, 250, 300, 300, 300, 300, 539, 539], "M": [57, 60, 63, 72, 89, 95, 101, 104, 117, 125, 184, 187, 206, 215, 238, 239, 288, 292, 292, 293, 361, 368, 460, 461], "L": [58, 58, 69, 69, 92, 92, 103, 103, 121, 121, 185, 185, 212, 212, 239, 239, 291, 291, 292, 292, 364, 364, 461, 461]}, "dispersion_cm-1": {"(ζ, 0, 0)": {"ζ = 0": [0, 0, 0, 51, 51, 63, 63, 77, 77, 93, 131, 147, 214, 214, 216, 216, 252, 253, 300, 300, 300, 381, 474, 540], "ζ = 1/8*": [29, 31, 52, 53, 61, 69, 74, 79, 92, 104, 127, 143, 212, 218, 220, 224, 240, 260, 298, 299, 328, 379, 471, 521], "ζ = 1/4*": [49, 54, 57, 62, 76, 83, 85, 87, 120, 129, 142, 146, 209, 212, 227, 228, 264, 275, 295, 296, 352, 375, 465, 489], "ζ = 3/8*": [56, 58, 61, 69, 87, 94, 97, 99, 115, 131, 172, 176, 206, 213, 235, 236, 282, 288, 293, 294, 360, 371, 462, 468], "ζ = 1/2": [57, 60, 63, 72, 89, 95, 101, 104, 117, 125, 184, 187, 206, 215, 238, 239, 288, 292, 292, 293, 361, 368, 460, 461]}, "(ζ, ζ, 0)": {"ζ = 0": [0, 0, 0, 51, 51, 63, 63, 77, 77, 93, 131, 147, 214, 214, 216, 216, 252, 253, 300, 300, 300, 381, 474, 540], "ζ = 1/6*": [56, 63, 63, 66, 74, 82, 100, 103, 117, 127, 148, 151, 207, 210, 234, 234, 268, 277, 298, 300, 353, 371, 464, 480], "ζ = 1/4*": [52, 72, 75, 81, 83, 88, 107, 120, 133, 134, 170, 173, 206, 209, 252, 252, 277, 282, 306, 309, 348, 355, 459, 461], "ζ = 1/3*": [60, 60, 76, 89, 92, 92, 109, 109, 155, 155, 168, 170, 207, 207, 269, 269, 270, 272, 327, 327, 331, 331, 457, 458], "ζ = 1/2": [57, 60, 63, 72, 89, 95, 101, 104, 117, 125, 184, 187, 206, 215, 238, 239, 288, 292, 292, 293, 361, 368, 460, 461]}, "(0, 0, ζ)": {"ζ = 0": [0, 0, 0, 51, 51, 63, 63, 77, 77, 93, 131, 170, 214, 214, 216, 216, 247, 252, 300, 300, 300, 300, 539, 540], "ζ = 1/8*": [8, 8, 14, 49, 49, 64, 64, 76, 76, 89, 134, 169, 215, 215, 216, 216, 247, 252, 300, 300, 300, 300, 539, 540], "ζ = 1/4*": [16, 16, 29, 44, 44, 67, 67, 75, 75, 80, 141, 166, 215, 215, 216, 216, 248, 252, 300, 300, 300, 300, 539, 540], "ζ = 3/8*": [24, 24, 38, 38, 43, 69, 70, 70, 74, 74, 148, 161, 215, 215, 216, 216, 249, 251, 300, 300, 300, 300, 539, 540], "ζ = 1/2": [31, 31, 31, 31, 56, 56, 72, 72, 72, 72, 155, 155, 215, 215, 215, 215, 250, 250, 300, 300, 300, 300, 539, 539]}}, "density_of_states": {"bin_width_cm-1": 40, "percent_of_modes": [1, 18, 17, 9, 5, 13, 8, 12, 5, 3, 0, 7, 1, 0]}, "mean_frequency_cm-1": 203, "mean_frequency_by_element_cm-1": {"Sr": 128, "Cd": 108, "O": 353, "S": 224}, "debye_temperature_of_the_mean_frequency_K": 390, "widest_gap_cm-1": 76, "branch_groups": [{"branches": 12, "range_cm-1": [0, 187], "kinetic_energy_percent": {"Sr": 47, "Cd": 43}}, {"branches": 10, "range_cm-1": [206, 381], "kinetic_energy_percent": {"S": 52, "O": 37}}, {"branches": 2, "range_cm-1": [457, 540], "kinetic_energy_percent": {"O": 92}}], "zero_point_energy_meV_per_atom": 37.8, "vibrational_free_energy_meV_per_atom": {"50 K": 37, "100 K": 33, "200 K": 15, "298 K": -14, "600 K": -142, "1000 K": -372}, "vibrational_entropy_J_per_K_mol_atoms": {"50 K": 4.2, "100 K": 11.4, "200 K": 23.4, "298 K": 32.0, "600 K": 48.5, "1000 K": 61.1}, "isochoric_heat_capacity_J_per_K_mol_atoms": {"50 K": 7.3, "100 K": 13.9, "200 K": 20.3, "298 K": 22.5, "600 K": 24.3, "1000 K": 24.7}, "isochoric_specific_heat_at_298_K_J_per_g_K": 0.363, "mean_on_site_force_constant_N_per_m": {"Sr": 103, "Cd": 118, "O": 127, "S": 103}, "rms_displacement_along_one_axis_at_298_K_Å": {"Sr": 0.1, "Cd": 0.112, "O": 0.102, "S": 0.105}, "rms_displacement_along_one_axis_at_0_K_Å": {"Sr": 0.043, "Cd": 0.043, "O": 0.061, "S": 0.054}, "rms_displacement_by_axis_at_298_K_Å": {"Sr": {"c": 0.117, "perpendicular to c": 0.09}, "Cd": {"c": 0.103, "perpendicular to c": 0.116}, "O": {"c": 0.102, "perpendicular to c": 0.102}, "S": {"c": 0.117, "perpendicular to c": 0.099}}}, "ground_state": {"method": "r²SCAN", "program": "dft", "energy_above_hull_meV_per_atom": 0, "magnetic_order": "none"}, "notes_on_the_results": {"notes": ["The optical frequencies at Γ are without the shift of the longitudinal modes, which takes none above the highest.", "The zone's boundary is listed only where a wave doubles the cell. The softest mode there has 51% of its kinetic energy on Cd, 32% on Sr and 12% on S, and moves the atoms mostly perpendicular to c."]}, "run_times": {"this_property": ["r²SCAN single point (8 atoms, 256 k-points): 13 s on 4 vCPUs (Intel Xeon).", "r²SCAN single point, 28 runs: from 10 s (8 atoms, 256 k-points) to 65 s (16 atoms, 128 k-points) on 16 vCPUs (Intel Xeon), summing to 10 min.", "r²SCAN DFPT permittivity and Born charges with their ground state (8 atoms, 147 k-points, further k-points of its own for the field's response): 28 s on 16 vCPUs (Intel Xeon).", "phonopy, phonon spectrum and thermal properties from given force constants (8 atoms): 2 s on 4 vCPUs (AMD EPYC).", "phonopy, phonon density of states from given force constants (8 atoms): 2 s on 4 vCPUs (AMD EPYC).", "phonopy, phonon dispersion from given force constants (8 atoms): 2 s on 4 vCPUs (AMD EPYC).", "Together these used 2.9 vCPU-hours."]}}